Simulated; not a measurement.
{"formula": "AgCrHfS4", "space_group": "Imma", "property": "magnetic ordering temperature, exchange couplings and magnons", "method": {"name": "r²SCAN fit to collinear orders' energies, with a classical Monte Carlo", "program": "The DFT code and UppASD 6.0.2", "known_error": "On insulators in our tests, it came within a quarter of the measured ordering temperature for 8 of 17, and was mostly too high."}, "notes": ["The couplings are from the energies of collinear orders, with the relaxed crystal held. 14 runs were made, in cells of up to 28 atoms. The k-meshes have 18 to 27 points.", "The magnons are from linear spin-wave theory without anisotropy.", "The Curie–Weiss temperature is much rougher than an ordering temperature, and can have the wrong sign where couplings compete.", "A coupling's neighbours are the number of such pairs that an atom of its first site has, on average.", "With the same couplings, quantum spins S would have mean-field and Curie–Weiss temperatures (S + 1)/S times as large as these classical ones.", "For Cr, Mn, Fe and Ni, r²SCAN's couplings are about 1.2 to 2.2 times too strong (judging by Alaei et al., arXiv:2504.15764). Classical spins order too low, which partly hides that in the temperature.", "The values leave out spin–orbit coupling.", "The remaining notes are on the crystal's structure and ground state.", "r²SCAN can choose the wrong magnetic order, or give one to a crystal that really has none."], "caution": "The crystal's structure or ground state is in some doubt; see the notes after the results.", "structure": {"cell": {"a": 7.366, "b": 7.474, "c": 10.364}, "sites": [["Ag", "4e", 0, 0.25, 0.6372], ["Cr", "4c", 0.25, 0.25, 0.25], ["Hf", "4a", 0, 0, 0], ["S", "8h", 0, 0.0351, 0.2439], ["S", "8i", 0.235, 0.25, 0.0131]], "relaxed_in": "r²SCAN", "starting_structure": "a calculated one from the Materials Project"}, "values": {"neel_temperature_K": 70, "mean_field_temperature_K": 121, "curie_weiss_temperature_K": 51, "model_keeps_the_order": true, "magnon_bandwidth_meV": 39, "fastest_magnon_speed_km_per_s": 5.4, "slowest_magnon_speed_km_per_s": 3.4, "mean_spins_with_what_they_induce_μB": {"Cr": 3.0}, "chief_couplings": [{"pair": "Cr–Cr", "distance_Å": 3.68, "neighbours": 2, "spins": "parallel", "J_meV": 12.4}, {"pair": "Cr–Cr", "distance_Å": 6.39, "neighbours": 4, "spins": "opposed", "J_meV": -0.15}, {"pair": "Cr–Cr", "distance_Å": 7.37, "neighbours": 4, "spins": "opposed", "J_meV": -1.5}, {"pair": "Cr–Cr", "distance_Å": 7.37, "neighbours": 2, "spins": "parallel", "J_meV": -1.2}, {"pair": "Cr–Cr", "distance_Å": 7.37, "neighbours": 4, "spins": "opposed", "J_meV": -0.6}]}, "ground_state": {"method": "r²SCAN", "program": "dft", "energy_above_hull_meV_per_atom": 3, "magnetic_order": "antiferromagnetic"}, "notes_on_the_results": {"notes": ["They are fitted to E = −Σ J e·e over pairs of unit vectors, so a positive J favours parallel spins. There are 6 couplings, out to 7.5 Å, which take in those of longer bonds. Of the couplings, 1 is too small to tell from none, and taken as none. The fit misses the energies by 0.24 meV per spin, where those energies span 33 meV per spin.", "All of one atom's couplings add up to: Cr +31.4 meV. In such a sum each counts as positive where it favours this order. In the model, parallel spins lie 9.1 meV per spin above this order, with the structure held.", "In the model this order is stable against every small turn, so no spiral, canting or other order lies lower.", "The remaining notes are on the crystal's structure and ground state.", "The crystal's relaxation began in space group I2_12_12_1 with 14 atoms in the primitive cell, and ended within 0.03 Å of the higher symmetry of space group Imma.", "Learned potentials relaxed some other structures of this formula and put them higher, and DFT didn't calculate them, so one may still be lower.", "Without a U, the gap in r²SCAN of a compound with moments on an open d shell can be several times too narrow."]}, "run_times": {"this_property": ["r²SCAN single point, 12 runs (28 atoms, spin-polarised): from 11 s (18 k-points) to 18 s (3×3×3 k-mesh) on 16 vCPUs (AMD EPYC), summing to 2.9 min.", "r²SCAN single point, 2 runs (14 atoms, 3×3×3 k-mesh, spin-polarised): 17 to 19 s each on 4 vCPUs (AMD EPYC).", "UppASD, classical Heisenberg Monte Carlo temperature scan with the model's ground state and spin waves (4 spins and 32 couplings per cell, supercells of some thousands of spins): 28 s on 16 vCPUs (AMD EPYC).", "Together these used 56 vCPU-minutes."]}}